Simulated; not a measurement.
{"material": "amorphous SiO₂/largely crystalline HfO₂ with an oxide layer of 50% Lu and 50% Pm", "family": "dipole layers between amorphous silica and largely crystalline hafnia", "design": {"dopant": "Lu", "codopant": "Pm", "share": 50}, "added_cations_1e14_per_cm2": {"Lu": 3.63, "Pm": 3.63}, "method": "Learned potentials made this structure. NEP89 quenched the two films, and PET-MAD relaxed them, and then, with every mass set to 25 u, melted the middle of the stack at 5000 K, held it at 3200 K for 4.5 ps, cooled it to 1400 K in 9 ps and then to 100 K, and relaxed it. r²SCAN in our DFT code at 500 eV (PAW, Γ point, dipole correction) then relaxed it for up to 12 steps, towards 0.12 eV/Å. Atoms tagged 0 stayed where the potentials put them, and those tagged 2 moved as one body. The undoped stacks' and crystalline oxides' values were calculated beforehand in our DFT code, with the same PAW files. A threshold shift is the vacuum step of a blank, which is the same stack with a layer of HfO₂, less this stack's. The learned potential is poor for open 4f shells, so it melted La in place of Pm, and only the DFT relaxation tells the two apart. There Pm is trivalent, with its 4f electrons held in the core, so their levels are left out of the gap.", "check_against_measurements": "This method missed its check: for six elements, differences between mean shifts were 0.32 V off, where 0.25 was allowed and predicting no change gives 0.44. That supports a large change's direction, and not its size. The other quantities are unchecked. No measured shift was compared for Lu. No measured shift was compared for Pm.", "limits": "There is no silicon channel, gate metal or fixed charge, and the layer was put at the interface by hand. The potentials have no explicit long-range electrostatics. PET-MAD's energies favour large dipoles more than r²SCAN's do, so it probably exaggerates differences between layers. The slab's free faces can set its gap. The melt's height is fixed by an assumed volume for each oxide, which the added thickness mostly repeats.", "note": "This is one small glass. Its step scatters from glass to glass by 0.6 to 1.2 V, depending on the layer, so only the mean of many is a prediction. A state's shares are as our DFT code divides it among the atoms, and another division would give other shares.", "caution": "Some of these results are doubtful; see the notes after them.", "zero_of_the_shifts": "The blank only adds HfO₂ to HfO₂, which should shift nothing, yet its vacuum step lies 0.26 ± 0.05 V from that of the stack with no layer, for an unknown cause. So the zero of these shifts is unsure by about that much, and those from the blank were mostly more negative than the measured ones.", "threshold_shift_of_all_cells_V": {"mean": -0.48, "standard_error": 0.073, "cells": 127, "mean_from_the_stack_with_no_layer": -0.215}, "r2SCAN": {"vacuum_step_hafnia_less_silica_eV": -1.673, "slab_gap_eV": 3.862, "highest_filled_state_shares": {"O": 0.91, "Si": 0.02, "Hf": 0.0, "Pm": 0.01, "Lu": 0.06}, "lowest_empty_state_shares": {"O": 0.39, "Si": 0.0, "Hf": 0.61, "Pm": 0.0, "Lu": 0.0}, "threshold_shift_V": 0.789, "largest_force_left_eV_per_angstrom": 1.542, "dopants": {"Lu": {"effective_coordination_number": 5.66, "oxygen_bond_angstrom": 2.228, "share_of_its_oxygens_on_Si": 0.54, "share_of_its_oxygens_on_Hf": 0.58}, "Pm": {"effective_coordination_number": 5.04, "oxygen_bond_angstrom": 2.367, "share_of_its_oxygens_on_Si": 0.52, "share_of_its_oxygens_on_Hf": 0.71}}, "Si_O_Si_bridges": 38, "oxygens_on_one_Si": 20, "O_O_bonds": 0}, "structure_from_the_learned_potentials": {"cell_angstrom": [10.5, 10.5, 29.0], "elements": "O Si O O O O Si O O O Si O O Si O O Si Si Si O O Si O O O Si Si O Si O O O Si O O Si Si O O Si O Si O Si O O O O Si Si O O Si O O Si O O Si O O O O O O O Si O O O Si O O O Hf O O O O O Hf O O Hf O O Hf O O O Hf O O O Hf O O O Hf O Hf O O O O O O O O O O O Hf O O Hf Hf Hf O O Hf O O Hf Hf Hf Hf Hf Hf Hf O O O Hf Hf Hf O O O O O O Hf O O Pm O Lu Pm Lu O O Lu O O Pm O Pm Lu O O O O O", "tags": "01001000101100110111010010110011010010011000100000010010000101110110111111221222111211221221211221211122211212222211212222212122211111112111121211111111111111111111", "positions_angstrom": [[7.891, 5.193, 6.391], [9.358, 2.076, 10.56], [6.822, 0.282, 8.121], [1.609, 0.13, 8.071], [1.927, 1.343, 10.282], [0.536, 1.276, 5.95], [8.693, 3.921, 7.055], [8.406, 7.182, 8.092], [5.056, 2.823, 14.15], [0.491, 7.145, 7.985], [8.829, 4.857, 10.105], [7.845, 1.777, 9.977], [2.058, 3.404, 5.441], [9.74, 7.282, 9.031], [9.865, 6.055, 10.054], [3.986, 2.767, 9.831], [4.563, 2.6, 8.33], [4.909, 7.87, 13.338], [5.454, 3.957, 17.463], [7.408, 5.408, 10.633], [5.439, 8.671, 7.824], [10.031, 8.593, 11.724], [3.94, 5.146, 5.302], [1.858, 6.798, 5.712], [2.857, 7.794, 9.814], [4.308, 0.776, 6.001], [5.9, 5.885, 10.849], [5.648, 6.813, 12.161], [6.03, 9.64, 8.975], [7.02, 7.79, 5.918], [8.804, 7.115, 15.002], [3.548, 0.747, 15.107], [7.302, 1.797, 8.387], [10.032, 8.524, 10.082], [4.41, 7.724, 5.556], [0.564, 7.515, 6.388], [10.125, 6.815, 14.007], [9.622, 7.086, 5.76], [4.414, 2.258, 5.252], [3.577, 3.97, 10.837], [6.571, 4.474, 16.454], [1.221, 1.483, 8.874], [6.127, 2.892, 8.427], [3.434, 6.524, 6.038], [5.087, 4.528, 11.4], [3.928, 3.719, 7.375], [5.436, 10.142, 5.644], [4.317, 1.161, 7.593], [8.194, 6.815, 6.512], [3.628, 3.622, 5.786], [8.135, 2.38, 7.103], [6.022, 8.995, 13.513], [0.884, 2.815, 6.37], [3.536, 6.479, 7.648], [10.135, 1.629, 9.21], [1.424, 10.497, 6.45], [8.848, 4.271, 8.616], [2.868, 0.084, 5.713], [5.616, 8.594, 6.207], [9.419, 3.668, 11.018], [0.703, 9.109, 6.131], [7.078, 8.915, 9.973], [2.799, 3.732, 12.218], [5.021, 10.273, 10.127], [10.112, 3.799, 6.282], [2.943, 5.165, 9.951], [3.559, 6.505, 9.236], [1.507, 2.741, 7.886], [5.182, 6.43, 9.554], [8.739, 9.396, 12.309], [4.596, 1.861, 15.421], [3.548, 8.667, 12.892], [8.575, 6.268, 17.652], [0.944, 8.716, 18.799], [9.995, 0.48, 22.218], [8.247, 9.864, 21.932], [9.97, 0.982, 20.106], [6.495, 9.542, 23.743], [8.246, 7.14, 21.739], [8.243, 1.891, 21.732], [1.483, 7.03, 19.615], [0.674, 3.237, 18.442], [7.457, 1.064, 13.049], [4.744, 8.394, 23.32], [10.003, 6.244, 19.968], [2.91, 0.484, 20.087], [1.244, 8.396, 23.324], [1.243, 4.618, 21.934], [10.152, 5.195, 14.234], [4.744, 9.865, 21.929], [8.244, 3.142, 23.318], [8.64, 3.76, 19.495], [8.245, 4.615, 21.932], [8.49, 1.311, 17.707], [9.831, 4.805, 18.414], [2.996, 1.849, 23.688], [2.999, 7.1, 23.696], [9.409, 3.98, 16.611], [6.494, 5.729, 22.223], [1.585, 3.324, 15.901], [7.97, 7.256, 19.386], [3.079, 2.848, 19.07], [4.742, 4.617, 21.933], [6.491, 7.101, 23.691], [6.493, 1.85, 23.686], [4.272, 3.076, 16.593], [9.174, 2.276, 14.607], [4.74, 7.142, 21.736], [4.44, 5.156, 17.97], [4.742, 1.891, 21.732], [9.991, 1.848, 23.691], [1.244, 9.866, 21.931], [2.994, 0.48, 22.217], [1.241, 7.144, 21.742], [3.352, 8.038, 19.072], [8.221, 1.884, 19.569], [8.246, 8.394, 23.322], [7.183, 2.388, 14.401], [2.993, 9.542, 23.744], [1.241, 1.893, 21.734], [4.743, 3.142, 23.318], [9.996, 9.54, 23.747], [9.992, 7.098, 23.7], [4.776, 6.638, 19.48], [9.994, 5.732, 22.226], [1.303, 1.705, 19.594], [1.242, 3.144, 23.32], [6.496, 0.478, 22.216], [2.993, 5.732, 22.225], [4.672, 1.582, 19.526], [2.189, 9.052, 16.37], [3.002, 5.776, 20.172], [6.533, 0.734, 20.003], [9.526, 0.347, 13.604], [8.313, 5.239, 15.592], [2.411, 4.033, 17.528], [6.493, 4.29, 23.746], [6.54, 5.873, 20.121], [0.742, 9.484, 12.368], [1.264, 0.723, 17.846], [9.272, 10.2, 15.55], [9.994, 4.289, 23.748], [2.695, 9.713, 18.097], [2.992, 4.29, 23.748], [9.957, 7.123, 12.425], [6.872, 10.048, 17.433], [6.155, 7.948, 18.69], [2.189, 9.629, 14.349], [2.765, 9.765, 10.737], [10.304, 1.826, 16.471], [1.286, 5.743, 17.967], [0.751, 7.781, 14.627], [6.714, 9.938, 11.781], [4.548, 0.229, 18.058], [9.946, 1.482, 11.925], [0.895, 3.204, 13.49], [0.859, 0.923, 14.32], [10.242, 8.466, 16.737], [5.18, 4.888, 13.601], [7.256, 4.429, 13.979], [6.134, 1.355, 15.828], [8.579, 8.909, 18.506], [5.929, 2.961, 18.649], [4.628, 6.709, 14.435]]}, "structure_after_r2SCAN": {"cell_angstrom": [10.5, 10.5, 29.0], "elements": "O Si O O O O Si O O O Si O O Si O O Si Si Si O O Si O O O Si Si O Si O O O Si O O Si Si O O Si O Si O Si O O O O Si Si O O Si O O Si O O Si O O O O O O O Si O O O Si O O O Hf O O O O O Hf O O Hf O O Hf O O O Hf O O O Hf O O O Hf O Hf O O O O O O O O O O O Hf O O Hf Hf Hf O O Hf O O Hf Hf Hf Hf Hf Hf Hf O O O Hf Hf Hf O O O O O O Hf O O Pm O Lu Pm Lu O O Lu O O Pm O Pm Lu O O O O O", "tags": "01001000101100110111010010110011010010011000100000010010000101110110111111221222111211221221211221211122211212222211212222212122211111112111121211111111111111111111", "positions_angstrom": [[7.891, 5.193, 6.391], [9.34, 2.082, 10.493], [6.822, 0.282, 8.121], [1.609, 0.13, 8.071], [1.924, 1.312, 10.292], [0.536, 1.276, 5.95], [8.693, 3.921, 7.055], [8.406, 7.182, 8.092], [4.844, 2.349, 13.946], [0.491, 7.145, 7.985], [8.862, 4.874, 10.093], [7.837, 1.832, 9.946], [2.058, 3.404, 5.441], [9.74, 7.282, 9.031], [9.962, 6.011, 9.986], [3.973, 2.783, 9.829], [4.563, 2.6, 8.33], [4.812, 7.665, 13.382], [5.366, 3.426, 17.194], [7.474, 5.517, 10.628], [5.439, 8.671, 7.824], [9.954, 8.41, 11.673], [3.94, 5.146, 5.302], [1.858, 6.798, 5.712], [2.818, 7.828, 9.776], [4.308, 0.776, 6.001], [5.956, 5.979, 10.814], [5.663, 7.026, 12.018], [6.03, 9.64, 8.975], [7.02, 7.79, 5.918], [8.753, 6.709, 14.835], [3.362, 0.302, 14.927], [7.302, 1.797, 8.387], [9.967, 8.519, 10.052], [4.41, 7.724, 5.556], [0.564, 7.515, 6.388], [10.042, 6.431, 13.804], [9.622, 7.086, 5.76], [4.414, 2.258, 5.252], [3.623, 4.021, 10.803], [6.503, 3.787, 16.135], [1.221, 1.483, 8.874], [6.127, 2.892, 8.427], [3.434, 6.524, 6.038], [5.154, 4.594, 11.3], [3.928, 3.719, 7.375], [5.436, 10.142, 5.644], [4.317, 1.161, 7.593], [8.194, 6.815, 6.512], [3.628, 3.622, 5.786], [8.135, 2.38, 7.103], [5.936, 8.675, 13.931], [0.884, 2.815, 6.37], [3.536, 6.479, 7.648], [10.133, 1.625, 9.165], [1.424, 10.497, 6.45], [8.848, 4.271, 8.616], [2.868, 0.084, 5.713], [5.616, 8.594, 6.207], [9.441, 3.658, 10.993], [0.703, 9.109, 6.131], [7.068, 8.879, 9.945], [3.033, 3.798, 12.318], [4.964, 10.181, 10.131], [10.112, 3.799, 6.282], [2.935, 5.209, 9.972], [3.554, 6.545, 9.229], [1.507, 2.741, 7.886], [5.174, 6.463, 9.527], [8.635, 9.136, 12.279], [4.449, 1.372, 15.215], [3.567, 8.589, 12.794], [8.291, 5.683, 17.334], [0.759, 8.26, 18.486], [9.817, -0.063, 21.833], [8.069, 9.321, 21.546], [9.811, 0.448, 19.721], [6.317, 8.999, 23.358], [8.068, 6.598, 21.354], [8.064, 1.348, 21.346], [1.312, 6.563, 19.253], [0.578, 2.789, 18.052], [7.292, 0.752, 12.827], [4.566, 7.852, 22.935], [9.812, 5.767, 19.601], [2.731, -0.016, 19.717], [1.065, 7.854, 22.938], [1.065, 4.075, 21.548], [9.998, 4.798, 13.885], [4.566, 9.322, 21.543], [8.066, 2.599, 22.932], [8.601, 3.179, 19.145], [8.067, 4.073, 21.546], [8.282, 0.774, 17.323], [9.687, 4.333, 18.072], [2.817, 1.306, 23.302], [2.821, 6.558, 23.311], [9.358, 3.578, 16.251], [6.316, 5.186, 21.837], [1.615, 3.12, 15.538], [7.782, 6.775, 18.98], [2.942, 2.364, 18.772], [4.564, 4.074, 21.547], [6.313, 6.558, 23.306], [6.315, 1.307, 23.3], [4.154, 2.543, 16.402], [8.947, 1.961, 14.414], [4.562, 6.599, 21.351], [4.374, 4.683, 17.611], [4.564, 1.348, 21.346], [9.812, 1.305, 23.305], [1.066, 9.323, 21.545], [2.816, -0.063, 21.831], [1.063, 6.601, 21.356], [3.165, 7.566, 18.791], [8.053, 1.333, 19.179], [8.068, 7.851, 22.937], [6.973, 2.067, 14.203], [2.815, 9.0, 23.358], [1.062, 1.35, 21.348], [4.565, 2.599, 22.932], [9.818, 8.998, 23.362], [9.813, 6.556, 23.314], [4.61, 6.175, 19.13], [9.816, 5.189, 21.84], [1.136, 1.244, 19.224], [1.064, 2.601, 22.934], [6.318, -0.064, 21.83], [2.815, 5.189, 21.839], [4.512, 1.075, 19.178], [2.026, 8.575, 16.11], [2.829, 5.247, 19.771], [6.365, 0.167, 19.618], [9.427, 0.196, 13.379], [8.19, 4.802, 15.281], [2.321, 3.658, 17.26], [6.315, 3.747, 23.36], [6.365, 5.382, 19.739], [0.655, 9.32, 12.292], [1.126, 0.264, 17.5], [9.487, 9.857, 15.238], [9.815, 3.746, 23.362], [2.543, 9.242, 17.809], [2.814, 3.747, 23.362], [9.857, 6.91, 12.271], [6.632, 9.553, 17.074], [5.957, 7.492, 18.323], [1.983, 9.346, 14.178], [2.807, 9.748, 10.712], [10.195, 1.412, 16.167], [1.108, 5.324, 17.619], [0.728, 7.291, 14.429], [6.532, 9.464, 11.902], [4.412, -0.286, 17.715], [9.938, 1.423, 11.822], [0.915, 2.976, 13.308], [0.774, 0.838, 14.124], [10.156, 8.09, 16.426], [4.783, 4.429, 13.441], [6.984, 4.083, 13.707], [5.981, 0.864, 15.572], [8.382, 8.364, 17.988], [5.826, 2.477, 18.423], [4.402, 6.333, 14.201]]}, "notes_on_the_results": {"known_limit": "Where our DFT code holds a lanthanide's 4f shell in the core, it uses pslibrary's PAW files with an added f projector. That projector was set by agreement with VASP, so a repeat in VASP isn't wholly independent. "}, "run_times": ["melt and quench of 2 cells with the learned potential PET-MAD, 64 runs (164 atoms): 2,799 to 5,466 s each on 4 vCPUs (AMD EPYC, Intel Xeon).", "r²SCAN relaxation in our DFT code, 128 runs (164 atoms): 192 to 1,588 s each on 16 vCPUs (AMD EPYC, Intel Xeon).", "HSE06 single point in our DFT code, 4 runs (164 atoms): 889 to 1,066 s each on 16 vCPUs (Intel Xeon)."]}